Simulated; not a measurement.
{"formula": "K2Pb3Br8", "space_group": "C2/m", "property": "refractive index and optical absorption", "method": {"name": "r²SCAN with spin–orbit coupling, by independent particles, with the shift that would give HSE06's gap without the coupling, and without excitons, local fields or phonons", "program": "dft", "known_error": "In our tests it missed 15 measured gaps of compounds of Tl, Pb or Bi by 0.4 eV on average, mostly too low, and eight refractive indices were 4% too high."}, "notes": ["Each transition is smeared by 0.1 eV, which limits how well an onset is placed.", "In our tests on five halides of Tl or Pb, HSE06's gap with the coupling was 0.4 to 1.0 eV narrower than the measured one.", "The remaining notes are on the crystal's structure and ground state.", "Without spin–orbit coupling, the gap in r²SCAN+rVV10 of a halide of Tl or Pb is typically about 10% too narrow.", "With spin–orbit coupling a gap in r²SCAN+rVV10 is usually too narrow, so it needn't be nearer the real one than the gap without."], "values": {"refractive_index_at_long_wavelengths": 1.98, "electronic_permittivity": 3.9, "refractive_index_at_589_nm": 2.07, "refractive_index_at_589_nm_by_polarisation": {"at 9° from a": 2.06, "nearly perpendicular to the ab plane": 2.07, "along b": 2.09}, "birefringence_at_long_wavelengths": 0.018, "birefringence_at_589_nm": 0.025, "abbe_number": 13, "onset_of_direct_absorption_at_1_per_μm_eV": 3.48, "onset_above_band_gap_eV": 0.14, "onset_of_direct_absorption_at_10_per_μm_eV": 3.74, "direct_absorption_at_589_nm_per_μm": 0, "efficiency_of_an_ideal_solar_cell_0.5_μm_thick_by_direct_absorption_percent": 1.3}, "structure": {"cell": {"a": 16.029, "b": 8.781, "c": 7.53, "beta": 108.56}, "sites": [["K", "4i", 0.2636, 0, 0.8378], ["Pb", "2a", 0, 0, 0], ["Pb", "4h", 0, 0.2603, 0.5], ["Br", "4i", 0.1145, 0, 0.4097], ["Br", "4i", 0.3818, 0, 0.557], ["Br", "8j", 0.115, 0.2363, 0.904]], "relaxed_in": "r²SCAN+rVV10", "starting_structure": "a calculated one from the Open Quantum Materials Database"}, "ground_state": {"method": "r²SCAN+rVV10", "program": "dft", "energy_above_hull_meV_per_atom": 51, "magnetic_order": "none"}, "notes_on_the_results": {"notes": ["Every transition is moved up by 0.43 eV, which without the coupling would make the least direct gap 3.98 eV, as in HSE06. The coupling narrows r²SCAN's least direct gap by 0.53 eV, to 3.02 eV, which the shift makes 3.45 eV. It narrows r²SCAN's band gap by 0.51 eV, and the same change turns the 3.84 eV in HSE06 into 3.33 eV.", "The polarisations' onsets lie close together: their spread, from where one reaches 1 per μm to where all do, is 0.02 eV.", "Up to 10 eV, the mean ε₂, smoothed by 0.1 eV, has peaks of 3.8 at 4.3 eV, 5.2 at 5.3 eV and 5.4 at 6.3 eV.", "Without the coupling, by the same functional and shift, absorption would reach 1 per μm at 4.15 eV, which is 0.31 eV above its band gap of 3.84 eV; the spread between polarisations would be 0.41 eV; the index at 589 nm would be 2.01; the Abbe number would be 17.7; a film's efficiency would be 0.0%."]}, "run_times": {"this_property": ["r²SCAN single point, 2 runs (13 atoms): 12 s (24 k-points) and 41 s (84 k-points) on 4 vCPUs (Intel Xeon).", "r²SCAN single point with band energies (13 atoms, 24 k-points, bands at 66 k-points): 16 s on 16 vCPUs (Intel Xeon).", "r²SCAN single point with band energies (13 atoms, 24 k-points, bands at 26 k-points): 29 s on 4 vCPUs (Intel Xeon).", "HSE06 single point with band energies (13 atoms, 12 k-points, bands at 5 k-points): 12 s on 16 vCPUs (AMD EPYC).", "r²SCAN+SOC single point with band energies (13 atoms, 24 k-points, with a search for the band edges over many further k-points): 35 s on 16 vCPUs (Intel Xeon).", "r²SCAN+SOC single point with independent-particle optics (13 atoms, 60 k-points, 480-point k-mesh for the optics, 286 bands): 4.6 min on 16 vCPUs (AMD EPYC).", "r²SCAN single point with independent-particle optics (13 atoms, 60 k-points, 480-point k-mesh for the optics, 143 bands): 31 s on 16 vCPUs (AMD EPYC).", "r²SCAN single point with independent-particle optics (13 atoms, 48 k-points, 24-point k-mesh for the optics, 143 bands, k·p interpolation between the k-points): 2.4 min on 4 vCPUs (Intel Xeon).", "Together these used 1.9 vCPU-hours."]}}